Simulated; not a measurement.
{"material": "amorphous La₂O₃", "defect": "Au in place of La", "method": "These results are calculated by density functional theory, in the hybrid HSE06 unless a key names another functional. The film is modelled by 6 periodic cells, with no surface, which were chosen from 9 for a low energy and a wide gap. First the learned potential PET-MAD-S 1.6 quenched them from the melt at about 400 K/ps, with springs to keep hot anions from pairing. r²SCAN then aged each by keeping whichever of over 100 local disturbances lowered it, and r²SCAN+rVV10 relaxed it to zero stress. Plain r²SCAN then relaxed its atoms once more. Each site is a random La atom of a cell. The film only relaxes about the defect, and isn't melted or annealed with it, so an impurity that was there during growth may be bonded otherwise. Our plane-wave PAW DFT code relaxed each charge at fixed volume and spin, first in r²SCAN (500 eV) from distorted starts and from the neighbouring charges' structures, and then in HSE06 (450 eV) from the best of those, at Γ. Spin–orbit coupling and zero-point motion are left out. Charged cells have Kumagai and Oba's correction, and vertical levels that of Gake et al., both in our own code, with the film's dielectric constants from perturbation theory in r²SCAN, at Γ in one to three of its cells.", "known_error": "In our tests, mostly on vacancies, H and main-group guests in oxides and nitrides, a site's thermodynamic level in HSE06 moved by 0.05 eV in VASP at the same structures (root mean square), by 0.2 in a cell four times as large, and by 0.2 with 60% more starts, which moved a mean of six sites by 0.1. Most hardly moved, and a few by 1 eV or more. Those starts moved HSE06's vertical levels by 0.4 eV, and formation energies in both HSE06 and r²SCAN by 0.2, apart from two sites in Si₃N₄. Where we compared them, HSE06's gaps of such cells lay from about 1.5 eV under measured ones (SiO₂ and AlN) to about 1 over (Nb₂O₅), so whether a level near an edge is in a real film's gap isn't settled.", "check_against_measurements": "In HSE06, eleven vertical levels in amorphous oxides were 0.9 eV from measured absorption, photoemission and detrapping energies (root mean square), which misses our bar of 0.6, though an absorption also has the attraction that these leave out. The error in a change was 1.2 eV, against 2.1 for predicting none. HSE06's thermodynamic levels in two silicate glasses failed against redox potentials in melts: under 80% of pairs were in order, and changes were worse than predicting none. A melt compensates each charge and these cells don't, and the errors follow the defect's charge, by about 1 eV for each unit.", "definitions": "A level is the Fermi level at which two relaxed charges are equal in energy, whatever barrier lies between them. A vertical level keeps the atoms of its first charge, and has no attraction between electron and hole. Each method's edges are its own highest filled and lowest empty levels of the same cell with nothing added. They can be tail states, and they and the film's own traps can lie on the miscoordinated atoms that a fast quench leaves. U is the level at which a charge gains an electron less that at which it loses one. It is given only at sites where every carrier is on or beside the defect, and the spin on the Au changes in both steps with no bond between anions made or broken, so its mean needn't be the difference of the mean levels. A carrier counts as spread if under about half of it lies in a sphere of 15 atoms' volume. So small a cell can't hold a shallow, hydrogen-like state. A state with no unpaired electron is spin-restricted. Each method has its own state of each charge, which is the lowest that it found, except that one with a spread carrier has to be 0.7 eV lower to count, and one with a carrier trapped elsewhere 0.5 eV. Charges that weren't tried can be lower, as the film itself can trap further carriers. A bond is any contact within 0.45 Å of the covalent radii's sum that no third atom bridges at over 80°. Formation energies have the Fermi level at the method's own valence edge, and exchange atoms with fcc Au and double hcp La. They leave out what the glass itself gained, where undoing the defect shows a gain. If the Au held all the change, its formal valence would be the charge plus 3. An atom's spin or share is that in its Voronoi cell.", "charges_tried": ["+1", "0", "−1", "−2"], "site": "2 of 6", "caution": "Some of these results are doubtful; see the notes after them.", "place_angstrom": [2.68, 2.66, 10.33], "bonds_of_the_La_that_was_there_in_r2scan": "O at 2.25, O at 2.31, O at 2.31, O at 2.40, O at 2.53 Å", "the_host_cells_atoms_by_number_of_bonds_in_r2scan": {"La": {"5": 3, "6": 22, "7": 17}, "O": {"3": 2, "4": 45, "5": 16}}, "structure_before_relaxing_made_from_the_r2scan_host": {"lattice_angstrom": [[12.335, 0.01, 0.877], [-0.002, 11.913, -0.196], [0.878, -0.191, 12.396]], "positions_angstrom": {"La1": [11.72, 5.11, 2.46], "La2": [-0.55, 11.29, 6.89], "La3": [0.9, 1.71, 1.1], "La4": [11.91, 8.24, 10.0], "La5": [2.47, 1.95, 6.88], "La6": [9.35, 4.81, 5.57], "La7": [5.28, 7.83, 4.28], "La8": [2.35, 6.82, 10.93], "La9": [1.89, 8.21, 2.51], "La10": [5.73, 7.85, 12.79], "La11": [8.53, 6.84, 8.87], "La12": [2.26, 8.27, 6.53], "La13": [7.99, 1.18, 5.45], "La14": [11.58, 1.24, 11.37], "La15": [8.39, 9.95, 6.96], "La16": [6.01, 4.24, 5.28], "La17": [12.45, 4.73, 8.74], "La18": [10.78, 10.87, 4.15], "La19": [6.68, 4.96, 1.93], "La20": [8.9, 7.6, 3.57], "La21": [12.09, 2.6, 5.4], "La22": [7.6, 1.67, 12.26], "La23": [9.28, 2.29, 2.24], "La24": [8.81, 10.61, 10.52], "La25": [4.78, 1.64, 3.23], "La26": [5.71, 0.94, 9.25], "La27": [4.99, 11.0, 5.89], "La28": [4.18, 5.23, 8.03], "La29": [11.47, 10.15, 0.89], "La30": [1.86, 11.37, 3.78], "La31": [7.36, 10.86, 2.18], "La32": [6.46, 4.61, 10.71], "La33": [4.02, 11.33, 0.02], "La34": [5.31, 8.68, 8.92], "La35": [8.42, 8.11, 0.33], "La36": [2.36, 10.85, 9.66], "La37": [3.16, 4.82, 1.18], "La38": [10.42, 4.86, 11.69], "La39": [9.26, 2.66, 8.71], "La40": [11.43, 7.8, 6.16], "La41": [2.6, 4.99, 4.57], "O42": [13.7, 0.99, 9.83], "O43": [10.68, 9.62, 11.58], "O44": [9.04, 0.3, 3.48], "O45": [5.75, 0.48, 1.49], "O46": [4.12, 3.51, 6.28], "O47": [9.9, 0.02, 6.37], "O48": [3.83, 12.54, 10.68], "O49": [4.22, 10.81, 8.15], "O50": [10.41, 9.34, 8.23], "O51": [6.82, 8.51, 2.63], "O52": [7.16, 2.91, 3.63], "O53": [9.44, 6.22, 1.58], "O54": [1.07, 9.84, 7.94], "O55": [4.53, 5.93, 11.65], "O56": [6.68, -0.18, 10.95], "O57": [13.6, 3.72, 6.82], "O58": [6.92, 11.98, 7.09], "O59": [12.28, 0.83, 3.84], "O60": [8.77, 4.7, 9.81], "O61": [4.46, 9.42, 14.0], "O62": [2.85, 0.79, 2.04], "O63": [1.49, 7.08, 4.57], "O64": [8.97, 3.46, 13.06], "O65": [13.6, 8.9, 11.7], "O66": [9.36, 6.72, 6.78], "O67": [0.82, 0.82, 5.74], "O68": [2.44, 3.52, 12.39], "O69": [7.61, 9.08, 9.07], "O70": [3.99, 6.8, 2.36], "O71": [4.2, 6.32, 5.82], "O72": [7.81, 3.28, 6.62], "O73": [9.55, 9.46, 2.18], "O74": [2.21, 4.11, 8.59], "O75": [9.97, 7.04, 10.69], "O76": [10.15, 0.45, 9.63], "O77": [0.04, 12.14, -0.8], "O78": [4.74, 3.26, 9.47], "O79": [6.17, 6.3, 8.95], "O80": [8.75, 0.69, 0.34], "O81": [6.63, 6.41, 0.06], "O82": [4.5, 4.07, 3.35], "O83": [7.11, 6.02, 4.21], "O84": [11.06, 3.02, 0.91], "O85": [7.36, 2.37, 10.06], "O86": [0.24, 6.95, 7.19], "O87": [5.2, 3.7, 0.49], "O88": [6.73, 9.67, 0.01], "O89": [1.15, 6.62, 0.94], "O90": [3.41, 9.48, 4.81], "O91": [10.41, 3.51, 3.92], "O92": [3.61, 9.33, -1.38], "O93": [6.29, -0.03, 4.3], "O94": [11.18, 3.22, 10.17], "O95": [3.25, 7.37, 8.6], "O96": [12.62, 5.98, 11.01], "O97": [12.51, -1.95, 6.03], "O98": [9.59, 9.13, 5.15], "O99": [1.11, 3.88, 2.87], "O100": [6.24, 9.04, 6.2], "O101": [10.73, 3.74, 7.1], "O102": [12.7, 9.93, 2.89], "O103": [10.87, 6.38, 4.28], "O104": [3.54, 0.73, 5.07], "Au105": [2.68, 2.66, 10.33]}}, "gap_in_hse06_ev": 4.82, "gap_in_r2scan_ev": 3.8, "levels": [{"charges": "+1/0", "above_valence_edge_in_hse06_ev": 0.73, "below_conduction_edge_in_hse06_ev": 4.1, "above_valence_edge_in_r2scan_ev": 0.12, "notes_on_hse06": ["Here a carrier lies mainly on the film's atoms beyond the defect's first neighbours at charge +1, in a trap that the film has anyway or that the defect made."]}, {"charges": "0/−1", "above_valence_edge_in_hse06_ev": 1.82, "below_conduction_edge_in_hse06_ev": 3.01, "above_valence_edge_in_r2scan_ev": 1.37, "notes_on_hse06": ["Here a carrier lies mainly on the film's atoms beyond the defect's first neighbours at charge −1, in a trap that the film has anyway or that the defect made."]}, {"charges": "−1/−2", "above_valence_edge_in_hse06_ev": 1.1, "below_conduction_edge_in_hse06_ev": 3.73, "above_valence_edge_in_r2scan_ev": 0.48, "notes_on_hse06": ["Here a carrier lies mainly on the film's atoms beyond the defect's first neighbours at charge −1, in a trap that the film has anyway or that the defect made."]}, {"charges": "0/−2", "above_valence_edge_in_hse06_ev": 1.46, "below_conduction_edge_in_hse06_ev": 3.37, "above_valence_edge_in_r2scan_ev": 0.92}], "vertical_levels": [{"from_charge": "0", "to_charge": "−1", "above_valence_edge_in_hse06_ev": 4.53, "below_conduction_edge_in_hse06_ev": 0.3}], "gained_by_the_glass_itself_in_hse06_ev": 0.73, "gained_by_the_glass_itself_in_r2scan_ev": 0.68, "states_in_hse06": [{"charge": "+1", "unpaired_electrons": 1, "carriers": "some trapped elsewhere in the film", "lowest_of_the_charges_tried_at_fermi_levels": "below 0.73 eV", "correction_included_in_hse06_ev": 0.03, "bonds_of_the_added_Au": "O at 1.96, O at 1.97, O at 1.99, O at 2.04 Å", "atoms_with_most_spin": [{"atom": "O81", "spin": 0.5, "from_the_added_atom_angstrom": 6.4, "bonds": "La at 2.41, La at 2.47, La at 2.51, La at 2.87 Å"}, {"atom": "O60", "spin": 0.48, "from_the_added_atom_angstrom": 5.6, "bonds": "La at 2.30, La at 2.40, La at 2.40, La at 2.98 Å"}], "other_minima": [{"uncorrected_energy_over_this_in_hse06_ev": 0.08, "unpaired_electrons": 1}, {"uncorrected_energy_over_this_in_hse06_ev": 0.37, "unpaired_electrons": 1}, {"uncorrected_energy_over_this_in_hse06_ev": 0.58, "unpaired_electrons": 1}, {"uncorrected_energy_over_this_in_hse06_ev": 1.16, "unpaired_electrons": 1, "carriers": "on or beside the defect"}, {"uncorrected_energy_over_this_in_hse06_ev": 1.29, "unpaired_electrons": 1, "carriers": "on or beside the defect"}], "unpaired_electrons_tried_in_either_method": [1, 3], "starts": {"HSE06": 7, "r²SCAN": 30}, "largest_force_ev_per_angstrom": 0.008, "relaxed_positions_of_atoms_that_moved_over_0.15_angstrom": {"La1": [11.78, 5.55, 2.44], "La3": [1.31, 1.38, 0.75], "La4": [12.21, 8.26, 9.92], "La5": [2.42, 1.7, 7.05], "La6": [9.43, 4.61, 5.36], "La7": [5.38, 7.73, 4.7], "La8": [3.21, 7.63, 11.35], "La9": [2.08, 8.27, 2.62], "La10": [6.39, 7.61, 13.41], "La11": [8.88, 6.96, 8.92], "La13": [7.98, 1.32, 5.33], "La14": [11.55, 1.18, 11.06], "La15": [8.43, 10.17, 7.1], "La16": [5.89, 4.54, 6.55], "La17": [11.84, 4.61, 8.27], "La19": [6.66, 4.64, 2.72], "La20": [8.7, 7.71, 3.54], "La21": [12.48, 2.58, 5.12], "La22": [7.51, 1.87, 12.35], "La23": [9.64, 2.32, 2.17], "La24": [8.75, 10.66, 10.74], "La25": [4.47, 1.77, 3.14], "La26": [5.5, 1.04, 9.3], "La27": [4.99, 11.19, 5.8], "La28": [2.86, 5.19, 8.42], "La32": [6.36, 4.93, 10.4], "La33": [4.23, 11.13, -0.09], "La34": [5.5, 8.39, 8.71], "La35": [8.79, 7.92, 0.12], "La37": [3.13, 4.87, 0.97], "La38": [10.34, 4.61, 11.66], "La39": [9.01, 2.26, 8.55], "La41": [2.85, 5.01, 4.55], "O42": [13.23, 0.69, 9.5], "O43": [10.77, 9.5, 11.47], "O46": [4.32, 3.35, 7.95], "O47": [9.77, -0.06, 6.31], "O48": [3.75, 12.44, 11.06], "O49": [3.83, 11.88, 7.81], "O50": [10.55, 9.0, 8.12], "O51": [6.53, 9.02, 3.23], "O52": [8.16, 3.17, 3.78], "O53": [7.4, 6.66, 1.82], "O54": [1.23, 9.76, 7.83], "O55": [5.17, 6.22, 11.99], "O56": [6.75, -0.04, 10.95], "O57": [13.84, 3.85, 7.11], "O58": [6.88, 12.15, 7.18], "O59": [12.35, 0.77, 3.61], "O60": [8.62, 4.83, 10.01], "O61": [4.37, 8.82, 13.23], "O62": [2.91, 0.31, 2.0], "O64": [9.02, 3.46, 13.31], "O66": [10.16, 5.99, 7.21], "O68": [1.98, 3.53, 12.97], "O70": [4.18, 6.51, 2.81], "O71": [4.01, 6.29, 6.22], "O74": [0.8, 4.48, 9.35], "O75": [10.63, 6.68, 10.47], "O76": [9.97, 0.19, 9.4], "O77": [-0.09, 12.1, -0.93], "O78": [3.11, 4.9, 10.83], "O79": [6.4, 6.18, 8.5], "O80": [8.7, 0.8, 0.11], "O81": [7.03, 6.78, -1.19], "O82": [5.01, 3.82, 4.48], "O83": [7.2, 6.06, 4.81], "O84": [11.11, 3.25, 0.2], "O85": [7.0, 2.64, 10.06], "O86": [0.64, 6.8, 7.27], "O87": [5.08, 3.49, 1.26], "O88": [6.85, 9.63, 0.23], "O89": [1.49, 6.65, 1.11], "O91": [10.97, 3.67, 3.65], "O92": [3.47, 9.76, -2.01], "O93": [6.22, 0.31, 4.32], "O94": [10.67, 3.04, 9.86], "O95": [3.31, 7.37, 8.89], "O96": [11.18, 6.2, 13.41], "O98": [9.46, 9.08, 5.29], "O99": [2.25, 3.36, 3.06], "O100": [6.0, 9.15, 6.57], "O101": [10.76, 3.18, 6.71], "O102": [12.67, 9.76, 2.89], "O103": [10.58, 6.49, 4.26], "Au105": [1.39, 3.96, 11.15]}}, {"charge": "0", "unpaired_electrons": 0, "carriers": "on or beside the defect", "lowest_of_the_charges_tried_at_fermi_levels": "above 0.73 eV and below 1.46 eV", "bonds_of_the_added_Au": "O at 1.96, O at 1.97, O at 1.98, O at 2.04 Å", "other_minima": [{"uncorrected_energy_over_this_in_hse06_ev": -0.49, "unpaired_electrons": 0, "carriers": "some trapped elsewhere in the film"}, {"uncorrected_energy_over_this_in_hse06_ev": 0.84, "unpaired_electrons": 0}], "unpaired_electrons_tried_in_either_method": [0, 2], "starts": {"HSE06": 6, "r²SCAN": 28}, "largest_force_ev_per_angstrom": 0.012, "relaxed_positions_of_atoms_that_moved_over_0.15_angstrom": {"La1": [11.74, 5.54, 2.41], "La3": [1.3, 1.35, 0.75], "La4": [12.2, 8.25, 9.9], "La5": [2.42, 1.69, 7.06], "La6": [9.42, 4.63, 5.34], "La7": [5.36, 7.74, 4.66], "La8": [3.2, 7.6, 11.33], "La9": [2.09, 8.25, 2.6], "La10": [6.41, 7.59, 13.31], "La11": [8.88, 6.91, 8.91], "La13": [8.0, 1.34, 5.36], "La14": [11.54, 1.12, 11.07], "La15": [8.44, 10.18, 7.11], "La16": [5.87, 4.55, 6.57], "La17": [11.82, 4.63, 8.24], "La19": [6.62, 4.66, 2.73], "La20": [8.67, 7.75, 3.57], "La21": [12.46, 2.58, 5.1], "La22": [7.47, 1.85, 12.37], "La23": [9.59, 2.35, 2.13], "La24": [8.73, 10.64, 10.73], "La25": [4.46, 1.77, 3.16], "La26": [5.49, 1.03, 9.31], "La27": [5.0, 11.18, 5.8], "La28": [2.85, 5.18, 8.43], "La31": [7.35, 11.02, 2.22], "La32": [6.59, 4.98, 10.49], "La33": [4.23, 11.1, -0.09], "La34": [5.51, 8.36, 8.71], "La35": [8.76, 7.88, 0.11], "La37": [3.11, 4.85, 0.95], "La38": [10.36, 4.57, 11.54], "La39": [8.97, 2.47, 8.64], "La41": [2.84, 5.01, 4.56], "O42": [13.25, 0.66, 9.51], "O43": [10.76, 9.49, 11.48], "O44": [9.12, 0.44, 3.41], "O46": [4.26, 3.31, 7.91], "O47": [9.78, -0.07, 6.29], "O48": [3.75, 12.42, 11.05], "O49": [3.83, 11.86, 7.81], "O50": [10.55, 9.01, 8.12], "O51": [6.56, 9.09, 3.31], "O52": [8.13, 3.2, 3.74], "O53": [7.38, 6.69, 1.88], "O54": [1.22, 9.76, 7.82], "O55": [5.14, 6.17, 11.97], "O57": [13.83, 3.86, 7.14], "O58": [6.86, 12.14, 7.16], "O59": [12.35, 0.76, 3.61], "O60": [8.79, 4.63, 9.62], "O61": [4.36, 8.79, 13.2], "O62": [2.9, 0.29, 2.01], "O64": [8.97, 3.5, 13.22], "O66": [10.17, 6.03, 7.15], "O68": [1.97, 3.49, 12.94], "O70": [4.17, 6.48, 2.8], "O71": [4.0, 6.28, 6.22], "O74": [0.74, 4.63, 9.39], "O75": [10.6, 6.67, 10.44], "O76": [9.94, 0.17, 9.44], "O77": [-0.08, 12.05, -0.91], "O78": [3.04, 4.92, 10.83], "O79": [6.39, 6.16, 8.54], "O80": [8.66, 0.79, 0.17], "O81": [7.0, 6.91, -1.06], "O82": [4.99, 3.83, 4.5], "O83": [7.17, 6.06, 4.84], "O84": [11.07, 3.23, 0.2], "O85": [6.94, 2.65, 10.14], "O86": [0.62, 6.82, 7.24], "O87": [5.05, 3.48, 1.29], "O88": [6.79, 9.71, 0.26], "O89": [1.47, 6.63, 1.1], "O90": [3.39, 9.43, 4.66], "O91": [10.95, 3.67, 3.63], "O92": [3.47, 9.73, -2.01], "O93": [6.22, 0.35, 4.33], "O94": [10.85, 2.95, 9.85], "O95": [3.28, 7.37, 8.86], "O96": [11.18, 6.15, 13.33], "O98": [9.46, 9.09, 5.31], "O99": [2.22, 3.35, 3.07], "O100": [5.95, 9.12, 6.57], "O101": [10.75, 3.23, 6.67], "O102": [12.68, 9.74, 2.88], "O103": [10.58, 6.5, 4.22], "Au105": [1.34, 3.97, 11.15]}}, {"charge": "−1", "unpaired_electrons": 1, "carriers": "some trapped elsewhere in the film", "correction_included_in_hse06_ev": 0.1, "bonds_of_the_added_Au": "O at 1.98, O at 1.98, La at 3.55 Å", "atoms_with_most_spin": [{"atom": "O60", "spin": 0.64, "from_the_added_atom_angstrom": 5.5, "bonds": "La at 2.33, La at 2.51, La at 2.65, La at 2.69 Å"}, {"atom": "O94", "spin": 0.33, "from_the_added_atom_angstrom": 3.7, "bonds": "La at 2.38, La at 2.40, La at 2.46, La at 2.46 Å"}], "other_minima": [{"uncorrected_energy_over_this_in_hse06_ev": 0.22, "unpaired_electrons": 1}, {"uncorrected_energy_over_this_in_hse06_ev": 0.94, "unpaired_electrons": 1, "carriers": "on or beside the defect"}, {"uncorrected_energy_over_this_in_hse06_ev": 1.23, "unpaired_electrons": 1, "carriers": "on or beside the defect"}, {"uncorrected_energy_over_this_in_hse06_ev": 1.51, "unpaired_electrons": 1, "carriers": "on or beside the defect"}], "unpaired_electrons_tried_in_either_method": [1], "starts": {"HSE06": 6, "r²SCAN": 30}, "largest_force_ev_per_angstrom": 0.025, "relaxed_positions_of_atoms_that_moved_over_0.15_angstrom": {"La1": [11.73, 5.26, 2.09], "La3": [1.16, 1.35, 0.95], "La4": [12.23, 8.28, 9.91], "La5": [2.2, 1.82, 7.33], "La6": [9.56, 4.58, 5.29], "La7": [5.45, 7.87, 4.63], "La8": [3.31, 7.63, 11.43], "La10": [6.44, 7.5, 13.31], "La11": [9.03, 7.0, 8.82], "La12": [2.24, 8.45, 6.3], "La13": [7.96, 1.27, 5.32], "La15": [8.49, 10.07, 6.93], "La16": [6.15, 4.72, 6.48], "La17": [11.89, 4.72, 8.42], "La19": [6.61, 4.61, 2.79], "La20": [8.84, 7.59, 3.23], "La21": [12.55, 2.63, 5.25], "La22": [7.32, 1.9, 12.41], "La23": [9.57, 2.24, 2.11], "La24": [8.61, 10.84, 10.67], "La25": [4.51, 1.66, 3.28], "La26": [5.79, 1.49, 9.03], "La27": [4.92, 11.19, 6.07], "La28": [3.04, 5.31, 8.18], "La30": [1.84, 11.39, 3.95], "La32": [6.26, 5.18, 10.2], "La33": [4.09, 11.11, -0.05], "La34": [5.59, 8.43, 8.59], "La35": [8.71, 8.04, -0.09], "La36": [2.69, 10.78, 9.35], "La38": [9.98, 4.66, 11.85], "La39": [9.24, 2.37, 8.48], "La40": [11.42, 7.76, 5.9], "La41": [2.92, 5.06, 4.59], "O42": [13.17, 0.55, 9.71], "O43": [10.75, 9.6, 11.32], "O46": [4.86, 3.74, 8.25], "O47": [9.82, -0.07, 6.27], "O48": [3.11, 11.91, 11.46], "O49": [3.91, 12.39, 8.01], "O50": [10.55, 8.92, 7.94], "O51": [6.59, 8.85, 2.97], "O52": [8.17, 3.16, 3.85], "O53": [7.4, 6.5, 1.64], "O55": [5.11, 5.94, 12.1], "O56": [6.52, 0.16, 10.87], "O57": [13.87, 3.9, 6.98], "O58": [6.92, 12.2, 7.18], "O59": [12.43, 0.7, 3.92], "O60": [9.35, 4.56, 9.28], "O61": [4.38, 8.75, 13.26], "O62": [2.9, 0.31, 2.16], "O63": [1.43, 6.99, 4.46], "O64": [8.78, 3.41, 13.42], "O65": [13.75, 8.93, 11.62], "O66": [10.42, 6.07, 7.07], "O67": [0.72, 0.82, 5.87], "O68": [2.17, 3.45, 12.7], "O69": [7.82, 9.2, 9.02], "O70": [4.24, 6.43, 2.83], "O71": [4.1, 6.4, 6.25], "O72": [7.89, 3.23, 6.76], "O73": [9.48, 9.5, 1.96], "O74": [1.48, 3.7, 8.81], "O75": [10.74, 6.62, 10.45], "O76": [10.06, 0.31, 9.48], "O77": [-0.87, 12.44, -0.17], "O78": [4.24, 6.63, 9.56], "O79": [6.86, 6.29, 8.21], "O80": [8.5, 0.85, 0.04], "O81": [7.03, 6.77, -1.31], "O82": [5.02, 3.82, 4.59], "O83": [7.34, 6.06, 4.7], "O84": [10.69, 3.56, 0.52], "O85": [7.14, 2.97, 10.28], "O86": [1.11, 6.68, 7.7], "O87": [4.97, 3.32, 1.5], "O89": [1.45, 6.58, 1.05], "O90": [3.49, 9.44, 4.51], "O91": [11.03, 3.54, 3.64], "O92": [3.58, 9.62, -1.96], "O93": [6.18, 0.2, 4.38], "O94": [10.83, 3.21, 10.05], "O95": [3.86, 9.56, 7.55], "O96": [11.03, 6.33, 13.43], "O97": [12.69, -2.07, 6.05], "O99": [2.15, 3.43, 3.09], "O100": [6.4, 9.22, 6.3], "O101": [10.83, 3.22, 6.86], "O102": [12.6, 9.72, 2.82], "O103": [10.63, 6.35, 4.07], "O104": [3.41, 0.78, 5.25], "Au105": [1.86, 3.6, 10.75]}}, {"charge": "−2", "unpaired_electrons": 0, "carriers": "on or beside the defect", "lowest_of_the_charges_tried_at_fermi_levels": "above 1.46 eV", "correction_included_in_hse06_ev": 0.24, "bonds_of_the_added_Au": "O at 1.98, O at 1.98, La at 3.57 Å", "other_minima": [{"uncorrected_energy_over_this_in_hse06_ev": 1.24, "unpaired_electrons": 0}, {"uncorrected_energy_over_this_in_hse06_ev": 1.79, "unpaired_electrons": 0}], "unpaired_electrons_tried_in_either_method": [0, 2], "starts": {"HSE06": 4, "r²SCAN": 24}, "largest_force_ev_per_angstrom": 0.014, "relaxed_positions_of_atoms_that_moved_over_0.15_angstrom": {"La1": [11.74, 5.23, 2.1], "La3": [1.16, 1.34, 0.97], "La4": [12.2, 8.28, 9.89], "La5": [2.23, 1.79, 7.33], "La6": [9.58, 4.56, 5.31], "La7": [5.46, 7.85, 4.62], "La8": [3.31, 7.61, 11.44], "La10": [6.47, 7.51, 13.27], "La11": [8.99, 6.95, 8.83], "La12": [2.24, 8.44, 6.3], "La14": [11.58, 1.29, 11.21], "La16": [6.18, 4.71, 6.47], "La17": [12.02, 4.68, 8.42], "La19": [6.63, 4.6, 2.78], "La20": [8.86, 7.56, 3.23], "La21": [12.54, 2.6, 5.26], "La22": [7.3, 1.86, 12.45], "La23": [9.56, 2.21, 2.1], "La24": [8.62, 10.84, 10.68], "La25": [4.52, 1.65, 3.31], "La26": [5.79, 1.42, 9.04], "La27": [4.94, 11.16, 6.06], "La28": [3.13, 5.31, 8.19], "La30": [1.83, 11.37, 3.96], "La32": [6.39, 5.15, 10.2], "La33": [4.08, 11.09, -0.03], "La34": [5.6, 8.44, 8.62], "La35": [8.72, 8.05, -0.07], "La36": [2.67, 10.75, 9.36], "La38": [10.03, 4.65, 11.8], "La40": [11.41, 7.74, 5.93], "La41": [2.92, 5.04, 4.58], "O42": [13.19, 0.54, 9.71], "O43": [10.76, 9.59, 11.32], "O46": [4.89, 3.69, 8.21], "O47": [9.85, -0.16, 6.26], "O48": [3.09, 11.89, 11.47], "O49": [3.91, 12.35, 8.02], "O50": [10.56, 8.93, 7.95], "O51": [6.62, 8.85, 2.99], "O52": [8.18, 3.15, 3.86], "O53": [7.4, 6.5, 1.65], "O55": [5.15, 5.9, 12.11], "O56": [6.5, 0.1, 10.9], "O57": [13.87, 3.88, 6.99], "O58": [6.91, 12.14, 7.17], "O59": [12.43, 0.68, 3.93], "O60": [8.78, 4.71, 9.55], "O61": [4.38, 8.72, 13.26], "O62": [2.89, 0.3, 2.18], "O63": [1.41, 6.97, 4.47], "O64": [8.78, 3.41, 13.39], "O65": [13.75, 8.91, 11.6], "O66": [10.43, 6.02, 7.14], "O67": [0.72, 0.8, 5.88], "O68": [2.19, 3.43, 12.71], "O69": [7.83, 9.23, 9.02], "O70": [4.21, 6.42, 2.85], "O71": [4.09, 6.39, 6.24], "O72": [7.92, 3.24, 6.78], "O73": [9.52, 9.5, 1.98], "O74": [1.6, 3.68, 8.81], "O75": [10.72, 6.6, 10.46], "O76": [10.04, 0.39, 9.52], "O77": [-0.86, 12.43, -0.15], "O78": [4.25, 6.64, 9.58], "O79": [6.78, 6.36, 8.16], "O80": [8.48, 0.84, 0.11], "O81": [6.93, 7.01, -1.22], "O82": [5.03, 3.82, 4.6], "O83": [7.36, 6.05, 4.7], "O84": [10.71, 3.56, 0.55], "O85": [7.0, 2.87, 10.35], "O86": [1.14, 6.67, 7.72], "O87": [4.98, 3.3, 1.55], "O88": [6.87, 9.71, 0.15], "O89": [1.45, 6.55, 1.05], "O90": [3.49, 9.42, 4.51], "O91": [11.04, 3.52, 3.66], "O92": [3.56, 9.61, -1.94], "O93": [6.21, 0.22, 4.41], "O94": [10.98, 3.23, 10.06], "O95": [3.85, 9.54, 7.56], "O96": [11.04, 6.33, 13.46], "O97": [12.68, -2.09, 6.03], "O98": [9.61, 8.98, 5.05], "O99": [2.14, 3.41, 3.1], "O100": [6.39, 9.2, 6.29], "O101": [10.85, 3.25, 6.88], "O102": [12.64, 9.7, 2.79], "O103": [10.65, 6.33, 4.1], "O104": [3.41, 0.76, 5.27], "Au105": [1.93, 3.59, 10.76]}}], "notes_on_the_results": {"caution": ["This cell began to crystallise in the search, at one charge or more, by the strength of its Bragg reflections. So its levels and bonds needn't be an amorphous film's, and its searched states are given no formation energy."]}}